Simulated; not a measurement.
{"material": "amorphous Fe₇₂Si₁₄P₇Ta₇", "nominal_atomic_percent": {"Fe": 72.0, "P": 7.0, "Si": 14.0, "Ta": 7.0}, "how_its_cells_were_made": "The learned potential PET-OMat-S 1.0 cooled 4 melts of about 100 atoms (starting temperature 1700 to 1800 K) at 19 to 58 K/ps, with its pressure corrected to DFT's, to 45% of their starting temperature, and then to 300 K in a few ps. VASP, in r²SCAN at one k-point, with collinear spin from a ferromagnetic start, then relaxed each glass's atoms and volume at 0 K. So fast a quench leaves more disorder than a real glass has, and the composition may really crystallise or unmix.", "cell": "Number 2 of 4. One cell's values scatter about the glass's.", "atoms_in_the_cell": {"Fe": 72, "P": 7, "Si": 14, "Ta": 7}, "structure": {"method": "A learned potential's quench, relaxed in r²SCAN by VASP.", "cubic_cell_side_angstrom": 10.678, "positions_angstrom": {"Fe": [[9.87, 8.31, 8.77], [5.27, 7.4, 8.69], [10.63, 4.44, 5.5], [2.25, 8.35, 2.23], [6.32, 8.54, 2.27], [1.6, 1.6, 9.84], [2.52, 8.5, 5.32], [9.12, 8.23, 5.89], [3.23, 8.49, 10.35], [6.62, 7.15, 0.36], [4.23, 10.42, 5.37], [4.35, 8.34, 3.7], [5.52, 3.49, 9.89], [4.18, 3.86, 3.87], [6.07, 1.28, 9.2], [4.78, 3.75, 1.47], [0.49, 4.79, 3.14], [5.61, 9.4, 10.39], [3.8, 0.41, 9.7], [6.3, 4.61, 4.93], [4.47, 4.95, 8.32], [1.77, 5.06, 7.8], [5.14, 8.2, 6.0], [10.3, 0.86, 3.69], [4.54, 1.63, 3.08], [3.35, 6.64, 6.88], [7.73, 1.21, 3.47], [1.43, 7.57, 8.28], [3.17, 1.96, 5.36], [8.13, 0.13, 9.72], [6.52, 3.55, 7.27], [9.08, 6.74, 10.56], [1.38, 2.78, 6.92], [7.39, 2.31, 0.76], [0.75, 5.82, 10.15], [3.52, 2.79, 8.37], [4.91, 1.19, 7.12], [2.85, 4.1, 10.31], [2.36, 4.64, 5.47], [9.21, 4.33, 10.12], [7.35, 4.78, 0.98], [9.7, 2.03, 10.33], [6.91, 9.97, 5.66], [4.85, 5.71, 0.01], [2.53, 6.13, 1.21], [9.27, 2.99, 2.26], [1.51, 2.61, 3.65], [1.26, 0.45, 5.65], [5.97, 1.93, 5.03], [7.74, 1.41, 6.96], [9.95, 5.85, 8.16], [6.96, 7.31, 4.56], [0.76, 8.16, 0.08], [8.29, 3.07, 5.01], [0.73, 3.6, 0.85], [9.38, 10.65, 5.62], [7.27, 7.75, 7.17], [0.62, 6.77, 6.24], [2.91, 1.86, 1.21], [0.1, 9.64, 2.06], [9.3, 3.5, 7.57], [4.25, 10.12, 1.63], [0.58, 1.36, 1.56], [0.32, 8.91, 4.35], [1.84, 6.59, 3.98], [10.53, 7.23, 2.13], [6.08, 9.87, 7.97], [1.52, 9.89, 8.98], [6.83, 0.03, 1.44], [8.62, 8.92, 0.73], [10.43, 10.41, 10.45], [8.42, 5.05, 3.45]], "P": [[7.77, 2.79, 9.12], [4.42, 7.7, 1.42], [2.52, 0.86, 7.6], [9.76, 5.15, 1.41], [2.58, 4.02, 2.17], [9.05, 0.55, 1.55], [10.23, 2.12, 5.74]], "Si": [[2.02, 10.3, 0.66], [5.14, 1.48, 0.68], [7.52, 8.36, 9.34], [5.82, 10.38, 3.59], [4.47, 3.69, 6.24], [9.93, 6.68, 4.33], [0.52, 3.59, 9.1], [8.07, 7.0, 2.2], [6.67, 3.32, 2.98], [3.01, 6.38, 9.39], [8.41, 9.83, 7.53], [5.8, 6.0, 6.73], [0.51, 9.16, 6.77], [4.25, 6.17, 4.77]], "Ta": [[2.28, 0.01, 3.37], [5.68, 5.86, 2.64], [8.33, 5.59, 6.17], [7.18, 5.51, 8.98], [10.41, 0.86, 8.02], [8.52, 9.35, 3.46], [3.62, 9.22, 7.76]]}}, "density": {"method": "The volume that VASP's r²SCAN gave after the learned potential's quench.", "known_error": "Against 31 measured amorphous metals it was 3% high on average, and its root-mean-square error in a change was 9%.", "g_per_cm3": 8.04}}